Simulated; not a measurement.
{"formula": "CaVAs2O7", "space_group": "P2_1/c", "property": "refractive index and optical absorption", "method": {"name": "r²SCAN+U by independent particles, moved to HSE06's gap, without excitons, local fields, phonons or spin–orbit coupling", "program": "dft", "known_error": "We have no test on magnets, and in our tests on 54 other crystals with direct gaps over 1.2 eV, it missed the refractive index measured below the gap by 3% on average."}, "notes": ["In a magnet one shift for all transitions is crude, and those within an ion's own shell, which colour many such crystals, are missing.", "The onsets share the error of HSE06's gap. In our tests on seven magnetic oxides of Ti or V, HSE06's gap was 0.9 to 2.2 eV wider than the measured one.", "Coordinates of k are in the reciprocal axes of the conventional cell.", "The remaining notes are on the crystal's structure and ground state.", "r²SCAN+U can choose the wrong magnetic order, or give one to a crystal that really has none.", "A U can give moments to a compound with one d electron that really has none, as it does the metal SrVO₃, and VO₂, whose ions really pair."], "caution": "Some of these results are doubtful; see the notes after them.", "values": {"refractive_index_at_long_wavelengths": 1.85, "electronic_permittivity": 3.41, "refractive_index_at_589_nm": 1.88, "refractive_index_at_589_nm_by_polarisation": {"at 7° from a": 1.84, "along b": 1.9, "nearly perpendicular to the ab plane": 1.91}, "birefringence_at_long_wavelengths": 0.069, "birefringence_at_589_nm": 0.073, "abbe_number": 33, "onset_of_direct_absorption_at_1_per_μm_eV": 3.79, "onset_above_band_gap_eV": 0.05, "onset_of_direct_absorption_at_10_per_μm_eV": 4.9, "direct_absorption_at_589_nm_per_μm": 0, "efficiency_of_an_ideal_solar_cell_0.5_μm_thick_by_direct_absorption_percent": 0.2}, "structure": {"cell": {"a": 8.083, "b": 8.401, "c": 10.384, "beta": 119.64}, "sites": [["Ca", "4e", 0.2408, 0.0678, 0.1039], ["V", "4e", 0.2966, 0.0608, 0.7114], ["As", "4e", 0.0348, 0.7491, 0.7414], ["As", "4e", 0.4335, 0.6959, 0.0352], ["O", "4e", 0.0455, 0.6099, 0.6307], ["O", "4e", 0.1088, 0.5714, 0.2178], ["O", "4e", 0.1829, 0.2559, 0.7731], ["O", "4e", 0.172, 0.7123, 0.9299], ["O", "4e", 0.2576, 0.1616, 0.5657], ["O", "4e", 0.4497, 0.6089, 0.1944], ["O", "4e", 0.4727, 0.6066, 0.6083]], "relaxed_in": "r²SCAN+U (U = 1 eV on V)", "starting_structure": "a calculated one from the Materials Project"}, "ground_state": {"method": "r²SCAN+U", "program": "dft", "energy_above_hull_meV_per_atom": 59, "magnetic_order": "antiferromagnetic", "kind_of_order_is_decided_in_this_method": false}, "notes_on_the_results": {"notes": ["Every transition is moved up by 1.56 eV, which makes the least direct gap 3.79 eV, as in HSE06. The band gap in HSE06 is 3.74 eV, and without phonons nothing is absorbed between the two.", "The transition across r²SCAN+U's least direct gap, at a point near k = (0.33, 0, −0.33), is weak: its Kane energy 2|p|²/m is 0.04 eV, as a mean over polarisations. No transition at that point up to 3.0 eV higher has a mean Kane energy of 1 eV.", "Some polarisation reaches 1 per μm at 3.79 eV, but from 3.99 to 4.38 eV none does, and only at 4.52 eV do they all. The first polarisation lies along b and the last nearly perpendicular to the ab plane, 90° apart. In between, the strongest absorption falls back to 0.00 per μm, at 4.14 eV.", "Up to 11 eV, the mean ε₂, smoothed by 0.1 eV, has peaks of 0.51 at 4.9 eV, 1.4 at 5.9 eV and 4.4 at 8.3 eV.", "A weaker band lies below the main absorption, and the onset at 1 per μm may be either's.", "The remaining notes are on the crystal's structure and ground state.", "The magnetic order is undecided, since the lowest states are too close to rank with confidence.", "The gap depends on the order: in r²SCAN+U and on the same k-points, another state, with a net moment of 1.0 μB per formula unit, has a gap that is 0.06 eV narrower."]}, "run_times": {"this_property": ["HSE06 single point with band energies (44 atoms, 18 k-points, bands at 7 k-points, spin-polarised): 2.9 min on 32 vCPUs (Intel Xeon).", "r²SCAN+U single point with independent-particle optics (44 atoms, 60 k-points, 361 bands, k·p interpolation between the k-points, spin-polarised): 5.9 min on 16 vCPUs (Intel Xeon).", "r²SCAN+U single point with independent-particle optics (44 atoms, 60 k-points, 1 k-point for the optics, 102 empty bands, spin-polarised): 6.9 min on 16 vCPUs (Intel Xeon).", "Together these used 5.0 vCPU-hours."]}}